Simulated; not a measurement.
{"formula": "Y2NiRu", "space_group": "P4/mmm", "property": "surface energy and work function", "of": {"face": "(0 0 1)", "termination": "half a plane of Ni, with Y at 1.68 Å beneath it as cut"}, "method": {"name": "r²SCAN on a slab", "program": "dft", "known_error": "In our r²SCAN tests, work functions were 0.2 eV too low on average and up to 0.7 (37 faces of 16 crystals), and five elements' mean surface energies within 21% of measurement; compounds' are untested."}, "notes": ["The slab has no spin, so any moment that Ni would take up at the face is left out.", "The surface stress is rough: in our test on one face of a metal, it went from 0.8 to 1.9 N/m with the mesh and the thickness.", "The cut leaves half of one plane on each side, and a face that ends in a whole plane can have very different values.", "The cut breaks 34.6 Y–Ni (2.93 Å), 8.7 Ni–Ru (3.35 Å) and 8.7 Y–Y (3.37 Å) bonds per nm², for the two new faces together.", "The slab is bare and stoichiometric. A learned potential (PET-OMat) chose its cut and starting positions, from which r²SCAN relaxed it. A reconstruction may have been missed, and no other thickness was tried."], "values": {"surface_energy_J_per_m2": 1.48, "work_function_eV": 3.75, "tensile_surface_stress_averaged_over_directions_N_per_m": -0.4, "outer_atoms_move_out_from_slab_middle_A": {"Ni": -0.43}}, "structure": {"cell": {"a": 3.399, "c": 6.701}, "sites": [["Y", "2g", 0, 0, 0.2513], ["Ni", "1c", 0.5, 0.5, 0], ["Ru", "1d", 0.5, 0.5, 0.5]], "relaxed_in": "r²SCAN", "starting_structure": "a calculated one from the Open Quantum Materials Database", "slab": {"atoms": 16, "thickness_A": 13.4, "surface_cell": {"a": 3.4, "b": 6.8, "gamma": 90.0}}}, "ground_state": {"method": "r²SCAN", "program": "dft", "energy_above_hull_meV_per_atom": 0, "magnetic_order": "none"}, "notes_on_the_results": {"notes": ["Another cut of this face gives 1.58 J/m², as the mean of its two sides."]}, "run_times": {"this_property": ["The learned potential PET-OMat, first guess at the structure, which DFT may not use (4 atoms): 9 s on 4 vCPUs (AMD EPYC).", "The learned potential PET-OMat, screening and relaxations of candidate slabs, 3 runs (at most 112 atoms): from 30 s (1 face) to 2.4 min (14 faces) on 16 vCPUs (AMD EPYC), summing to 3.5 min.", "r²SCAN relaxation in a fixed cell, 5 runs (cell with vacuum): from 27 s (16 atoms, 66 k-points, 4 steps) to 58 s (40 atoms, 36 k-points, 5 steps) on 16 vCPUs, summing to 3.4 min.", "r²SCAN relaxation in a fixed cell (8 atoms, 121 k-points, cell with vacuum, 4 steps): 16 s on 4 vCPUs (AMD EPYC).", "r²SCAN single point, 8 runs: from 7 s (8 atoms, 1,440 k-points) to 47 s (40 atoms, 72 k-points, cell with vacuum) on 16 vCPUs, summing to 3.4 min.", "r²SCAN single point, 4 runs: from 10 s (4 atoms, 2,560 k-points) to 23 s (4 atoms, 2,688 k-points) on 4 vCPUs (AMD EPYC), summing to 67 s.", "Together these used 2.9 vCPU-hours.", "These runs were for 6 cuts of its faces together."]}}